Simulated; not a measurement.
{"formula": "Ni6RhCu", "space_group": "Fmmm", "property": "relaxed structure and formation energy", "method": {"name": "r²SCAN", "program": "dft", "known_error": "On magnetic metals in our tests, it missed measured formation enthalpies by 0.08 eV per atom and volumes by 2% on average. Its competing phases and elements may have used any of our builds. Put on one zero, their energies agreed within 0.13 meV per atom in nine of ten, but about one magnetic run in fifty ended in another state."}, "notes": ["A learned potential took the relaxation's first steps, and DFT finished it. No distortion of lower symmetry was looked for, except any that an order of spins or orbitals brings, so the crystal may be unstable against one.", "The hull is built from a list of measured and predicted phases of these elements, in the same method. Most of those were relaxed by a learned potential and then loosely by DFT, which in a few left the potential's cell as it was.", "In our tests the cohesive energies of 22 transition metals missed by 0.4 eV per atom on average, and a compound carries its elements' errors in proportion.", "The states at the Fermi level are averaged over about 0.1 eV.", "A label such as Ni1 counts that element's sites, in the structure's order.", "The formation energy is relative to ferromagnetic fcc Ni, fcc Rh and fcc Cu.", "Our list of phases has no other structure of this formula, so none was compared.", "The calculation leaves out spin–orbit coupling, which is strong on Rh, and can change or remove the moments, and with them the order and any gap.", "r²SCAN can give a metal moments that are too large, or that the real one lacks, and can choose the wrong order."], "structure": {"cell": {"a": 5.013, "b": 7.076, "c": 10.048}, "sites": [["Ni", "8i", 0, 0, 0.2512], ["Ni", "16j", 0.25, 0.25, 0.1295], ["Rh", "4a", 0, 0, 0], ["Cu", "4b", 0, 0, 0.5]], "relaxed_in": "r²SCAN", "before_relaxation": {"source": "a calculated one from the Alexandria database", "space_group": "Fmmm", "cell": {"a": 5.09, "b": 7.14, "c": 10.142}, "sites": [["Ni", "8i", 0, 0, 0.2506], ["Ni", "16j", 0.25, 0.25, 0.129], ["Rh", "4a", 0, 0, 0], ["Cu", "4b", 0, 0, 0.5]]}}, "values": {"formation_energy_eV_per_atom": 0.028, "energy_above_hull_meV_per_atom": 29, "cohesive_energy_eV_per_atom": 4.63, "band_gap_eV": 0.0, "states_at_fermi_level_per_eV_per_atom": 1.07, "unenhanced_sommerfeld_coefficient_mJ_per_K2_per_mol_of_atoms": 2.51, "density_g_per_cm3": 9.67, "volume_Å3_per_atom": 11.14, "magnetic_order": "ferromagnetic", "kind_of_order_is_decided_in_this_method": true, "net_moment_μB_per_formula_unit": 5.22, "dimensions_of_bonding": 3, "is_polar": false, "nearest_neighbours_Å": {"Ni–Ni": 2.42, "Ni–Cu": 2.5, "Rh–Cu": 2.51}, "neighbours": {"Ni1": "10 Ni (4 at 2.48, 4 at 2.49 and 2 at 2.51 Å), 1 Cu at 2.50 Å and 1 Rh at 2.52 Å [cuboctahedron]", "Ni2": "8 Ni at 2.42 to 2.60 Å, 2 Cu at 2.53 Å and 2 Rh at 2.53 Å [cuboctahedron]", "Rh": "2 Cu at 2.51 Å and 10 Ni (2 at 2.52 and 8 at 2.53 Å) [cuboctahedron]", "Cu": "10 Ni (2 at 2.50 and 8 at 2.53 Å) and 2 Rh at 2.51 Å [cuboctahedron]"}, "lowest_mixture_of_other_formulas": [{"formula": "Ni4Rh", "space_group": "I4/m", "share_of_atoms": 0.625, "formation_energy_eV_per_atom": -0.002, "structure_is_from": "Alexandria"}, {"formula": "Ni", "share_of_atoms": 0.25}, {"formula": "Cu", "share_of_atoms": 0.125}], "energy_above_that_mixture_meV_per_atom": 29}, "run_times": {"relaxation_and_ground_state": ["The learned potential PET-OMat, first guess at the structure, which DFT may not use (8 atoms): 8 s on 4 vCPUs (Intel Xeon).", "r²SCAN single point, 10 runs (8 atoms): from 11 s (384 k-points, light settings) to 58 s (384 k-points, spin-polarised, light settings) on 4 vCPUs (Intel Xeon), summing to 5.5 min.", "r²SCAN single point, 13 runs (spin-polarised): from 10 s (8 atoms, 1,024 k-points) to 48 s (16 atoms, 192 k-points, light settings) on 16 vCPUs, summing to 5.0 min.", "r²SCAN relaxation, 2 runs (spin-polarised): 21 s (8 atoms, 432 k-points, 5 steps) and 33 s (16 atoms, 216 k-points, 6 steps) on 16 vCPUs (Intel Xeon).", "r²SCAN single point, 9 runs (16 atoms, 192 k-points, spin-polarised, light settings): 21 s to 5.1 min each on 16 vCPUs, summing to 14 min.", "r²SCAN single point with band energies (8 atoms, 1,024 k-points, bands at 408 k-points, spin-polarised): 17 s on 16 vCPUs (AMD EPYC).", "Together these used 5.7 vCPU-hours."]}}